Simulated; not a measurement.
{"formula": "NaSnN", "space_group": "P6_3mc", "property": "large polarons", "method": {"name": "r²SCAN+rVV10, by Fröhlich's model and Feynman's solution of it, from the band masses, the Born charges and the vibrations at Γ, with the response to a field in r²SCAN", "program": "dft", "known_error": "In our tests on six simple semiconductors and halides, the electrons' coupling lay within 20% of the value that follows from measurements in five (listed by Devreese, arXiv:cond-mat/0004497) and was half of it in CuCl (whose measured phonon we took from memory), and holes, edges of d or f bands and compounds of Pb, Bi or Po weren't tested."}, "notes": ["Spin–orbit coupling is left out. Where an edge is made of the levels of Sn, other than s levels, it can change that carrier's mass severalfold, and the other values change with the mass.", "Masses are in electron masses, at the polar phonons' energy from each band edge, and α is the Fröhlich coupling. The model leaves out short-range forces, which can trap a carrier whatever its α.", "Here k is in the reciprocal vectors of the cell that is given.", "The remaining notes are on the crystal's structure and ground state.", "One of its competing phases is an azide, and r²SCAN makes azides too stable beside N₂. So an azide can seem stable though the real one would release energy by giving off N₂.", "The gap in r²SCAN+rVV10 is typically 20 to 30% too narrow, by our tests."], "structure": {"cell": {"a": 3.32, "c": 10.806}, "sites": [["Na", "2b", "1/3", "2/3", 0], ["Sn", "2a", 0, 0, 0.2443], ["N", "2b", "1/3", "2/3", 0.6456]], "relaxed_in": "r²SCAN+rVV10", "starting_structure": "a measured one from the Crystallography Open Database"}, "values": {"electron_frohlich_coupling": 0.398, "electron_polaron_binding_meV": 22, "electron_polaron_mass_m_e": 0.24, "hole_frohlich_coupling": null, "hole_polaron_binding_meV": null, "hole_polaron_mass_m_e": null, "mean_longitudinal_polar_phonon_meV": 56}, "ground_state": {"method": "r²SCAN+rVV10", "program": "dft", "energy_above_hull_meV_per_atom": 0, "magnetic_order": "none"}, "notes_on_the_results": {"notes": ["ε∞ is 7.35 and ε₀ is 12.0, and 1/ε∞ − 1/ε₀, as a mean over directions, is 0.0534. The longitudinal polar modes that screen most lie between 32 and 67 meV.", "Electrons, at Γ: the conductivity mass is 0.22, and α uses ⟨√m⟩² = 0.22. Summed over the polar modes, α is 0.40, and with a mean phonon of 56 meV the length √(ħ/2mω) is 17.5 Å. The polaron is bound by 22.4 meV, and its mass is 0.24.", "Holes, at K: the conductivity mass is 0.88, and α uses ⟨√m⟩² = 0.89. Summed over the polar modes, α is 0.80, and with a mean phonon of 56 meV the length √(ħ/2mω) is 8.8 Å. The polaron is bound by 45.0 meV, and its mass is 1.0. None of these numbers for the holes counts as a value, since in r²SCAN+rVV10 another valley at a point near k = (0.16, 0.16, 0), or a flat stretch of the band, lies within 0.05 eV of their edge, and the model leaves that out."]}, "run_times": {"this_property": ["r²SCAN+rVV10 finite-difference Γ-point phonons with their ground state (6 atoms, 192 k-points): 18 s on 16 vCPUs (AMD EPYC).", "r²SCAN DFPT permittivity and Born charges with their ground state (6 atoms, 192 k-points, further k-points of its own for the field's response): 26 s on 4 vCPUs (AMD EPYC).", "r²SCAN+rVV10 single point with band energies, 5 runs (6 atoms, 147 k-points): from 5 s (bands at 1 k-point) to 7 s (bands at 10 k-points) on 4 vCPUs, summing to 32 s.", "Together these used 8.7 vCPU-minutes."]}}